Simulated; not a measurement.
{"formula": "MgMo6S8", "space_group": "R-3", "property": "orbital make-up of the electronic states", "method": {"name": "r²SCAN, with Löwdin's projections of the states", "program": "our DFT code", "known_error": "In our tests on 61 crystals, our DFT code and VASP agreed within 0.05 eV on a centre and 1 point on a share nine times in ten, but another choice of orbitals often changes a share by 10 to 60% of itself, and typically moves a centre by 0.1 eV, or by 0.3 for an early metal's d and 0.7 for a metal's p."}, "notes": ["Our DFT code projects the states on free atoms' orbitals, made orthogonal by Löwdin's method, and our own script averages over energy, so counts and shares are approximate.", "A shell's centre is the mean energy of the middle 80% of its filled states, over all its element's atoms, and its marks are the means around their 10% and 90% points. Its count includes its share of the bonds, so a formally empty shell has one too.", "Energies are from the Fermi level, and states are counted down to −17 eV. A shell may have gaps between its marks, so its centre is a mean and needn't be a level. Weight in a distant band can pull a mark far out, and the centre too.", "Densities of states are of both spins, and are converged to about 5%, except beside narrow peaks and in dips. Those at the Fermi level are averaged over about 0.1 eV, so beside a steep edge they take in its tail.", "The rest of the states lies in shells that aren't named, such as most elements' outer s, or in no orbital, as between the atoms. Most metals' empty p shells aren't projected on, so their neighbours' counts and shares take in part of that weight."], "structure": {"cell": {"a": 9.354, "c": 10.824}, "sites": [["Mg", "3a", 0, 0, 0], ["Mo", "18f", 0.0171, 0.1723, 0.3969], ["S", "6c", 0, 0, 0.2237], ["S", "18f", 0.011, 0.3834, 0.2532]], "relaxed_in": "r²SCAN", "starting_structure": "a guess, made by putting other elements into another crystal's structure, and relaxing or resizing it with learned potentials"}, "values": {"filled_shells": {"Mo 4d": {"electrons_per_atom": 5.2, "centre_eV": -2.67, "lower_mark_eV": -7.1, "upper_mark_eV": -0.4}, "S 3p": {"electrons_per_atom": 4.5, "centre_eV": -3.85, "lower_mark_eV": -5.8, "upper_mark_eV": -1.5}}, "states_at_the_fermi_level_per_eV_per_atom": 0.61, "mean_states_per_eV_per_atom_in_ranges_from_the_fermi_level": {"−1.5 to 0 eV": 0.71, "−0.3 to 0 eV": 0.8, "0 to 0.3 eV": 0.41, "0 to 1.5 eV": 0.089}, "shares_at_the_fermi_level_percent": {"Mo 4d": 67, "S 3p": 28, "the rest": 5}, "states_at_the_fermi_level_per_eV_per_atom_of_its_element": {"Mo 4d": 1.02, "S 3p": 0.32}}, "ground_state": {"method": "r²SCAN", "program": "our DFT code", "energy_above_hull_meV_per_atom": 31, "magnetic_order": "none"}, "notes_on_the_results": {"notes": ["Within 1.5 eV of the Fermi level the density of states, per eV and atom and averaged over about 0.1 eV, is highest (1.09) at −1.30 eV. It stays above half of that from −1.43 to −1.12 eV. Unaveraged, it is under 0.002, as in a gap or a very light band, from about +0.38 to +1.48 eV.", "The remaining notes are on the crystal's structure and ground state.", "Another structure of this formula, one from the Materials Project in space group P-1, lies 23 meV per atom below the crystal.", "The ground state's Fermi level lies about 0.4 eV below a gap of about 1.1 eV, with 2 holes between them for every 15 atoms."]}, "run_times": {"this_property": ["Our DFT code, r²SCAN single point with density of states (15 atoms, 6×6×6 k-mesh, 10×10×10 k-mesh for the density of states): 28 s on 16 vCPUs (AMD EPYC)."]}}